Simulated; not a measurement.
{"material": "Si₀.₂₅Ge₀.₇₅/Ge₀.₉₆₈₇₅Sn₀.₀₃₁₂₅ on Si₀.₂₅Ge₀.₇₅(001)", "family": "junctions of silicon, germanium and tin", "design": {"substrate": "Si0.25Ge0.75", "face": "001", "first": "Si0.25Ge0.75", "second": "Ge0.96875Sn0.03125"}, "junction": "Si₀.₂₅Ge₀.₇₅/Ge₀.₉₆₈₇₅Sn₀.₀₃₁₂₅ on Si₀.₂₅Ge₀.₇₅(001)", "substrate": "Si0.25Ge0.75", "face": "001", "method": "VASP. Each layer is strained to the substrate's lattice and relaxed in r²SCAN+rVV10. Its band edges are HSE06's, plus the shift that spin–orbit coupling gives the valence edge in r²SCAN. A superlattice of the two, relaxed in r²SCAN, lines them up. An alloy's conduction edge is the centre of its lowest unfolded valley. Its valence edge comes from the centre of its cell's three top levels, split again by the standard three-band formula, with its parents' calculated splitting under this strain and the cell's own strength of spin–orbit coupling.", "check_against_measurements": {"summary": "Against 19 measured junctions on (001), the barrier for holes missed by 0.10 eV on average, which passed narrowly. Most were measured by only one laboratory each, 17 have pure silicon as one side, and only three differ in tin, by up to 10%. The four barriers for electrons all join silicon to alloys with at most 35% germanium, so those in germanium-rich or tin alloys are unchecked, as are junctions of germanium with its tin alloys, the (110) face and the gaps.", "properties": {"barrier for holes": {"bar": "met", "least_change_taken_as_resolved": "0.2 eV"}, "barrier for electrons": {"bar": "missed, with only four measured junctions against the six needed, though those were 0.05 eV off on average", "least_change_taken_as_resolved": "0.2 eV"}}}, "limits": "The atoms are at rest and the interfaces abrupt. Each layer is taken as coherent and uniform, whether or not it could be grown so. This method's gaps are mostly too small, by up to about 0.3 eV in cubic III–V compounds, 0.5 in cubic II–VI ones and 0.9 in ZnO, so it can close a narrow gap that is really open. Against the centre of the top levels in cells of 256 atoms, in r²SCAN without spin–orbit coupling, an alloy's valence edge was mostly within 0.04 eV, but up to 0.12 too low in alloys of very unlike anions, whose highest, partly localised level lay up to 0.18 above it. The small cell also mixes the valleys, so the conduction edge can lie 0.3 eV above the cell's lowest level, and is then uncertain by about 0.1.", "definition": "A barrier is the step in energy that a carrier meets in passing from the first layer into the second, as the mean of the superlattice's two interfaces. For electrons it is the second layer's conduction edge less the first's, and for holes the first layer's valence edge less the second's.", "barriers_eV": {"HSE06": {"electrons": -0.01, "holes": -0.3}, "HSE06 with spin–orbit coupling": {"electrons": -0.01, "holes": -0.323}}, "alignment_as_calculated": "of type I, with both carriers in the second layer, though its smaller barrier is near enough to zero for the method's error to change the type", "first_layer": {"material": "Si0.25Ge0.75", "cell": "one special quasirandom structure of 32 atoms", "unstrained_a_by_Vegards_law_A": 5.596, "mean_strain_in_plane_percent": 0.0, "strain_along_growth_axis_percent": -0.19, "mean_tensile_stress_in_plane_GPa": 0.2, "mean_bond_lengths_A": {"Ge–Ge": 2.441, "Si–Ge": 2.403, "Si–Si": 2.367}, "band_gap_eV": {"HSE06": 1.003, "HSE06 with spin–orbit coupling": 0.925}, "HSE06_valleys_above_conduction_edge_eV": {"Δ": [0.05, 0.04, 0.0], "X": [0.18, 0.15, 0.09], "L": [0.11, 0.12, 0.1, 0.13], "Γ": [0.69]}, "splitting_of_top_two_valence_bands_from_its_parents_under_this_strain_eV": 0.0, "small_cells_own_highest_level_above_the_valence_edge_eV": 0.003, "structure_before_relaxing": {"cell_A": [[7.914, 0.0, 0.0], [0.0, 7.914, 0.0], [0.0, 0.0, 11.192]], "symbols": ["Ge", "Ge", "Ge", "Ge", "Si", "Ge", "Ge", "Ge", "Ge", "Ge", "Ge", "Ge", "Si", "Si", "Ge", "Ge", "Ge", "Ge", "Ge", "Si", "Ge", "Ge", "Ge", "Ge", "Ge", "Ge", "Si", "Ge", "Si", "Ge", "Si", "Si"], "positions_A": [[0.0, 0.0, 0.7], [1.978, 0.0, 2.098], [1.978, 1.978, 3.498], [0.0, 1.978, 4.896], [0.0, 0.0, 6.296], [1.978, 0.0, 7.694], [1.978, 1.978, 9.094], [0.0, 1.978, 10.492], [0.0, 3.957, 0.7], [1.978, 3.957, 2.098], [1.978, 5.935, 3.498], [0.0, 5.935, 4.896], [0.0, 3.957, 6.296], [1.978, 3.957, 7.694], [1.978, 5.935, 9.094], [0.0, 5.935, 10.492], [3.957, 0.0, 0.7], [5.935, 0.0, 2.098], [5.935, 1.978, 3.498], [3.957, 1.978, 4.896], [3.957, 0.0, 6.296], [5.935, 0.0, 7.694], [5.935, 1.978, 9.094], [3.957, 1.978, 10.492], [3.957, 3.957, 0.7], [5.935, 3.957, 2.098], [5.935, 5.935, 3.498], [3.957, 5.935, 4.896], [3.957, 3.957, 6.296], [5.935, 3.957, 7.694], [5.935, 5.935, 9.094], [3.957, 5.935, 10.492]]}, "structure_after_relaxing": {"cell_A": [[7.914, 0.0, 0.0], [0.0, 7.914, 0.0], [0.0, 0.0, 11.171]], "symbols": ["Ge", "Ge", "Ge", "Ge", "Si", "Ge", "Ge", "Ge", "Ge", "Ge", "Ge", "Ge", "Si", "Si", "Ge", "Ge", "Ge", "Ge", "Ge", "Si", "Ge", "Ge", "Ge", "Ge", "Ge", "Ge", "Si", "Ge", "Si", "Ge", "Si", "Si"], "positions_A": [[-0.004, -0.005, 0.7], [1.989, -0.004, 2.1], [2.006, 1.983, 3.525], [-0.0, 1.983, 4.945], [-0.008, -0.012, 6.29], [1.959, -0.006, 7.651], [1.974, 2.008, 9.035], [-0.0, 1.987, 10.468], [-0.008, 3.963, 0.706], [1.984, 3.962, 2.094], [1.974, 5.932, 3.51], [-0.024, 5.93, 4.917], [0.017, 3.968, 6.311], [1.984, 3.962, 7.631], [2.005, 5.904, 9.051], [-0.023, 5.928, 10.438], [3.963, -0.035, 0.668], [5.927, -0.027, 2.13], [5.909, 1.987, 3.533], [3.957, 2.009, 4.921], [3.965, 0.02, 6.262], [5.955, -0.028, 7.68], [5.94, 1.983, 9.057], [3.958, 1.982, 10.46], [3.967, 3.992, 0.674], [5.931, 3.985, 2.125], [5.938, 5.928, 3.517], [3.979, 5.905, 4.894], [3.938, 3.94, 6.284], [5.928, 3.983, 7.657], [5.91, 5.93, 9.072], [3.979, 5.932, 10.431]]}}, "second_layer": {"material": "Ge0.96875Sn0.03125", "cell": "one special quasirandom structure of 32 atoms", "unstrained_a_by_Vegards_law_A": 5.678, "mean_strain_in_plane_percent": -1.44, "strain_along_growth_axis_percent": 1.17, "mean_tensile_stress_in_plane_GPa": -2.2, "mean_bond_lengths_A": {"Ge–Ge": 2.438, "Ge–Sn": 2.559}, "band_gap_eV": {"HSE06": 0.693, "HSE06 with spin–orbit coupling": 0.591}, "HSE06_valleys_above_conduction_edge_eV": {"L": [0.0, 0.0, 0.0, 0.0], "Γ": [0.12], "Δ": [0.15, 0.15, 0.39], "X": [0.31, 0.31, 0.53]}, "splitting_of_top_two_valence_bands_from_its_parents_under_this_strain_eV": 0.108, "small_cells_own_highest_level_above_the_valence_edge_eV": 0.006, "structure_before_relaxing": {"cell_A": [[7.914, 0.0, 0.0], [0.0, 7.914, 0.0], [0.0, 0.0, 11.512]], "symbols": ["Ge", "Ge", "Ge", "Ge", "Ge", "Ge", "Ge", "Ge", "Ge", "Ge", "Ge", "Ge", "Ge", "Ge", "Ge", "Ge", "Ge", "Ge", "Ge", "Ge", "Ge", "Ge", "Ge", "Ge", "Ge", "Ge", "Ge", "Ge", "Ge", "Sn", "Ge", "Ge"], "positions_A": [[0.0, 0.0, 0.72], [1.978, 0.0, 2.159], [1.978, 1.978, 3.598], [0.0, 1.978, 5.037], [0.0, 0.0, 6.476], [1.978, 0.0, 7.915], [1.978, 1.978, 9.354], [0.0, 1.978, 10.793], [0.0, 3.957, 0.72], [1.978, 3.957, 2.159], [1.978, 5.935, 3.598], [0.0, 5.935, 5.037], [0.0, 3.957, 6.476], [1.978, 3.957, 7.915], [1.978, 5.935, 9.354], [0.0, 5.935, 10.793], [3.957, 0.0, 0.72], [5.935, 0.0, 2.159], [5.935, 1.978, 3.598], [3.957, 1.978, 5.037], [3.957, 0.0, 6.476], [5.935, 0.0, 7.915], [5.935, 1.978, 9.354], [3.957, 1.978, 10.793], [3.957, 3.957, 0.72], [5.935, 3.957, 2.159], [5.935, 5.935, 3.598], [3.957, 5.935, 5.037], [3.957, 3.957, 6.476], [5.935, 3.957, 7.915], [5.935, 5.935, 9.354], [3.957, 5.935, 10.793]]}, "structure_after_relaxing": {"cell_A": [[7.914, 0.0, 0.0], [0.0, 7.914, 0.0], [0.0, 0.0, 11.489]], "symbols": ["Ge", "Ge", "Ge", "Ge", "Ge", "Ge", "Ge", "Ge", "Ge", "Ge", "Ge", "Ge", "Ge", "Ge", "Ge", "Ge", "Ge", "Ge", "Ge", "Ge", "Ge", "Ge", "Ge", "Ge", "Ge", "Ge", "Ge", "Ge", "Ge", "Sn", "Ge", "Ge"], "positions_A": [[0.017, -0.0, 0.74], [1.978, -0.0, 2.154], [1.978, 1.961, 3.568], [0.015, 1.961, 5.003], [-0.0, 0.0, 6.467], [1.978, 0.0, 7.898], [1.978, 1.979, 9.33], [0.018, 1.963, 10.794], [0.001, 3.957, 0.72], [1.978, 3.957, 2.155], [1.978, 5.953, 3.568], [0.015, 5.953, 5.003], [0.083, 3.957, 6.382], [1.978, 3.957, 7.888], [1.978, 5.935, 9.33], [0.018, 5.951, 10.794], [3.94, -0.0, 0.74], [5.935, 0.0, 2.153], [5.935, 1.978, 3.588], [3.942, 1.961, 5.003], [3.957, 0.0, 6.467], [5.935, -0.0, 7.909], [5.935, 1.895, 9.415], [3.939, 1.963, 10.794], [3.956, 3.957, 0.72], [5.935, 3.957, 2.154], [5.935, 5.936, 3.588], [3.942, 5.953, 5.003], [3.874, 3.957, 6.382], [5.935, 3.957, 7.898], [5.935, 6.019, 9.415], [3.939, 5.951, 10.794]]}}, "superlattice_before_relaxing": {"cell_A": [[7.914, 0.0, 0.0], [0.0, 7.914, 0.0], [0.0, 0.0, 33.99]], "symbols": ["Ge", "Ge", "Ge", "Ge", "Si", "Ge", "Ge", "Ge", "Ge", "Ge", "Ge", "Ge", "Si", "Si", "Ge", "Ge", "Ge", "Ge", "Ge", "Si", "Ge", "Ge", "Ge", "Ge", "Ge", "Ge", "Si", "Ge", "Si", "Ge", "Si", "Si", "Ge", "Ge", "Ge", "Ge", "Ge", "Ge", "Ge", "Ge", "Ge", "Ge", "Ge", "Si", "Ge", "Ge", "Si", "Ge", "Ge", "Ge", "Ge", "Ge", "Ge", "Ge", "Ge", "Ge", "Ge", "Ge", "Ge", "Ge", "Ge", "Ge", "Ge", "Ge", "Ge", "Ge", "Ge", "Ge", "Ge", "Ge", "Ge", "Ge", "Ge", "Ge", "Ge", "Ge", "Ge", "Sn", "Ge", "Ge", "Ge", "Ge", "Ge", "Ge", "Ge", "Ge", "Ge", "Ge", "Ge", "Ge", "Ge", "Ge", "Ge", "Ge", "Ge", "Ge"], "positions_A": [[7.91, 7.909, 0.7], [1.989, 7.91, 2.1], [2.006, 1.983, 3.525], [7.913, 1.983, 4.945], [7.906, 7.902, 6.29], [1.959, 7.908, 7.651], [1.974, 2.008, 9.035], [7.914, 1.987, 10.468], [7.906, 3.963, 0.706], [1.984, 3.962, 2.094], [1.974, 5.932, 3.51], [7.89, 5.93, 4.917], [0.017, 3.968, 6.311], [1.984, 3.962, 7.631], [2.005, 5.904, 9.051], [7.891, 5.928, 10.438], [3.963, 7.879, 0.668], [5.927, 7.887, 2.13], [5.909, 1.987, 3.533], [3.957, 2.009, 4.921], [3.965, 0.02, 6.262], [5.955, 7.886, 7.68], [5.94, 1.983, 9.057], [3.958, 1.982, 10.46], [3.967, 3.992, 0.674], [5.931, 3.985, 2.125], [5.938, 5.928, 3.517], [3.979, 5.905, 4.894], [3.938, 3.94, 6.284], [5.928, 3.983, 7.657], [5.91, 5.93, 9.072], [3.979, 5.932, 10.431], [7.91, 7.909, 11.871], [1.989, 7.91, 13.271], [2.006, 1.983, 14.697], [7.913, 1.983, 16.116], [7.906, 3.963, 11.877], [1.984, 3.962, 13.265], [1.974, 5.932, 14.682], [7.89, 5.93, 16.088], [3.963, 7.879, 11.839], [5.927, 7.887, 13.302], [5.909, 1.987, 14.704], [3.957, 2.009, 16.092], [3.967, 3.992, 11.845], [5.931, 3.985, 13.297], [5.938, 5.928, 14.688], [3.979, 5.905, 16.066], [0.017, 0.0, 17.497], [1.978, 7.914, 18.911], [1.978, 1.961, 20.325], [0.015, 1.961, 21.76], [7.914, 0.0, 23.223], [1.978, 0.0, 24.655], [1.978, 1.979, 26.087], [0.018, 1.963, 27.551], [0.001, 3.957, 17.477], [1.978, 3.957, 18.912], [1.978, 5.953, 20.325], [0.015, 5.953, 21.76], [0.083, 3.957, 23.139], [1.978, 3.957, 24.645], [1.978, 5.935, 26.087], [0.018, 5.951, 27.551], [3.94, 0.0, 17.497], [5.935, 0.0, 18.91], [5.935, 1.978, 20.345], [3.942, 1.961, 21.76], [3.957, 0.0, 23.223], [5.935, 7.914, 24.666], [5.935, 1.895, 26.171], [3.939, 1.963, 27.551], [3.956, 3.957, 17.477], [5.935, 3.957, 18.911], [5.935, 5.936, 20.345], [3.942, 5.953, 21.76], [3.874, 3.957, 23.139], [5.935, 3.957, 24.655], [5.935, 6.019, 26.171], [3.939, 5.951, 27.551], [0.017, 0.0, 28.986], [1.978, 7.914, 30.399], [1.978, 1.961, 31.813], [0.015, 1.961, 33.248], [0.001, 3.957, 28.965], [1.978, 3.957, 30.401], [1.978, 5.953, 31.813], [0.015, 5.953, 33.248], [3.94, 0.0, 28.986], [5.935, 0.0, 30.398], [5.935, 1.978, 31.834], [3.942, 1.961, 33.248], [3.956, 3.957, 28.965], [5.935, 3.957, 30.399], [5.935, 5.936, 31.834], [3.942, 5.953, 33.248]]}, "superlattice_after_relaxing": {"cell_A": [[7.914, 0.0, 0.0], [0.0, 7.914, 0.0], [0.0, 0.0, 33.99]], "symbols": ["Ge", "Ge", "Ge", "Ge", "Si", "Ge", "Ge", "Ge", "Ge", "Ge", "Ge", "Ge", "Si", "Si", "Ge", "Ge", "Ge", "Ge", "Ge", "Si", "Ge", "Ge", "Ge", "Ge", "Ge", "Ge", "Si", "Ge", "Si", "Ge", "Si", "Si", "Ge", "Ge", "Ge", "Ge", "Ge", "Ge", "Ge", "Ge", "Ge", "Ge", "Ge", "Si", "Ge", "Ge", "Si", "Ge", "Ge", "Ge", "Ge", "Ge", "Ge", "Ge", "Ge", "Ge", "Ge", "Ge", "Ge", "Ge", "Ge", "Ge", "Ge", "Ge", "Ge", "Ge", "Ge", "Ge", "Ge", "Ge", "Ge", "Ge", "Ge", "Ge", "Ge", "Ge", "Ge", "Sn", "Ge", "Ge", "Ge", "Ge", "Ge", "Ge", "Ge", "Ge", "Ge", "Ge", "Ge", "Ge", "Ge", "Ge", "Ge", "Ge", "Ge", "Ge"], "positions_A": [[7.904, 7.919, 0.694], [1.983, 7.925, 2.098], [1.999, 1.985, 3.537], [7.912, 1.984, 4.956], [7.905, 7.898, 6.287], [1.958, 7.906, 7.646], [1.974, 2.011, 9.026], [7.916, 1.99, 10.464], [7.903, 3.953, 0.681], [1.975, 3.948, 2.087], [1.972, 5.931, 3.491], [7.891, 5.93, 4.908], [0.017, 3.973, 6.309], [1.984, 3.964, 7.625], [2.005, 5.903, 9.045], [7.892, 5.925, 10.434], [3.968, 7.911, 0.684], [5.931, 7.893, 2.137], [5.915, 1.991, 3.538], [3.958, 2.011, 4.919], [3.964, 0.018, 6.255], [5.954, 7.884, 7.677], [5.941, 1.984, 9.051], [3.956, 1.983, 10.451], [3.968, 3.96, 0.685], [5.939, 3.98, 2.119], [5.94, 5.926, 3.509], [3.977, 5.903, 4.882], [3.938, 3.942, 6.279], [5.927, 3.987, 7.653], [5.91, 5.929, 9.069], [3.979, 5.931, 10.422], [7.914, 7.908, 11.863], [1.991, 7.906, 13.266], [2.015, 1.979, 14.69], [7.911, 1.981, 16.078], [7.907, 3.964, 11.882], [1.993, 3.966, 13.268], [1.981, 5.936, 14.692], [7.879, 5.932, 16.073], [3.96, 7.877, 11.827], [5.925, 7.886, 13.282], [5.9, 1.979, 14.69], [3.961, 1.98, 16.094], [3.967, 3.994, 11.836], [5.923, 3.985, 13.293], [5.933, 5.935, 14.677], [3.991, 5.933, 16.076], [-0.017, -0.001, 17.492], [1.983, 7.913, 18.872], [1.978, 1.951, 20.315], [0.023, 1.956, 21.766], [7.916, -0.003, 23.229], [1.978, -0.002, 24.662], [1.978, 1.978, 26.089], [0.022, 1.96, 27.556], [-0.008, 3.958, 17.509], [1.983, 3.957, 18.92], [1.985, 5.963, 20.315], [0.02, 5.957, 21.756], [0.088, 3.959, 23.138], [1.978, 3.958, 24.649], [1.978, 5.935, 26.09], [0.023, 5.953, 27.557], [3.973, 0.025, 17.472], [5.93, 0.008, 18.933], [5.935, 1.976, 20.371], [3.934, 1.956, 21.767], [3.955, -0.001, 23.234], [5.936, 7.913, 24.672], [5.936, 1.893, 26.179], [3.935, 1.96, 27.556], [3.964, 3.931, 17.489], [5.931, 3.949, 18.938], [5.929, 5.937, 20.356], [3.937, 5.957, 21.767], [3.869, 3.957, 23.142], [5.936, 3.957, 24.659], [5.936, 6.021, 26.181], [3.935, 5.953, 27.557], [0.03, 0.001, 28.999], [1.979, 7.916, 30.445], [1.98, 1.988, 31.848], [-0.014, 1.978, 33.25], [0.004, 3.956, 28.963], [1.978, 3.955, 30.4], [1.976, 5.926, 31.839], [-0.005, 5.936, 33.257], [3.928, -0.0, 28.999], [5.936, -0.001, 30.387], [5.934, 1.978, 31.81], [3.972, 1.982, 33.256], [3.954, 3.957, 28.964], [5.937, 3.958, 30.387], [5.938, 5.936, 31.817], [3.963, 5.933, 33.246]]}, "run_times": ["r²SCAN+rVV10 relaxation of a strained layer in VASP, 2 runs (32 atoms): 1,491 to 2,323 s each on 16 vCPUs (AMD EPYC).", "r²SCAN and HSE06 levels of a strained layer in VASP, 2 runs (32 atoms): 3,359 to 3,648 s each on 16 vCPUs (AMD EPYC).", "r²SCAN levels of a strained layer, without and with spin–orbit coupling, in VASP, 2 runs (32 atoms): 682 to 929 s each on 16 vCPUs (Intel Xeon).", "r²SCAN relaxation of the superlattice in VASP (96 atoms): 2,188 s on 60 vCPUs (AMD EPYC)."]}